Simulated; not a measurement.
{"formula": "Co3Al2Si3O12", "space_group": "Ia-3d", "property": "relaxed structure and ground state", "method": {"name": "PBEsol", "program": "dft", "in_general": "The crystal is relaxed with density functional theory in a plane-wave PAW code, using PBEsol, a GGA functional, with spin. DFT starts from a learned potential's guess (PET-MAD or PET-OMat) where that lies near the starting structure, and from the starting structure too where the guess goes far. A few collinear magnetic orders are tried wherever a moment survives, and the relaxation keeps the starting symmetry unless such an order lowers it. All this is at 0 K, for perfectly ordered crystals, without zero-point energy, spin–orbit coupling, a Hubbard U or long-range dispersion forces."}, "structure": {"cell": {"a": 11.416}, "sites": [["Co", "24c", 0.125, 0, 0.25], ["Al", "16a", 0, 0, 0], ["Si", "24d", 0.375, 0, 0.25], ["O", "96h", 0.0332, 0.0533, 0.6528]], "relaxed_in": "PBEsol", "starting_structure": "a measured one from the Crystallography Open Database", "before_relaxation": {"space_group": "Ia-3d", "cell": {"a": 11.46}, "sites": [["Co", "24c", 0.125, 0, 0.25], ["Al", "16a", 0, 0, 0], ["Si", "24d", 0.375, 0, 0.25], ["O", "96h", 0.0336, 0.0512, 0.6529]]}}, "values": {"volume_Å3_per_atom": 9.3, "density_g_per_cm3": 4.53, "formation_energy_eV_per_atom": -2.185, "band_gap_eV": 0.85, "least_direct_gap_eV": 0.85, "magnetic_order": "antiferromagnetic", "net_spin_moment_μB_per_formula_unit": 0.0, "largest_atomic_spin_moment_μB": 2.53}, "measured": ["Measured at an unlisted temperature: a = 11.460 Å (Ross et al., American Mineralogist 81, 61, 1996; COD 9001715). The relaxed volume is 1.1% smaller. In the measured cell, the relaxed fractional coordinates put every atom within 0.03 Å of its measured place."], "notes_on_the_results": {"notes": ["Relaxed Co₃Al₂Si₃O₁₂: space group Ia-3d, 80 atoms in the primitive cell, 9.30 Å³ per atom, 4.53 g/cm³", "Neighbours: Co has 8 O (4 at 2.21 and 4 at 2.30 Å). Al has 6 O at 1.89 Å [AlO₆ octahedron]. Si has 4 O at 1.64 Å [SiO₄ tetrahedron, angles 101 to 114°]. O has 1 Si at 1.64 Å, 1 Al at 1.89 Å (Si–O–Al 129°) and 2 Co at 2.21 and 2.30 Å. The shortest Co–Si distance is 2.85 Å, Co–Al 3.19 Å, Al–Si 3.19 Å, Co–Co 3.50 Å and Si–Si 3.50 Å.", "Formation energy: −2.185 eV per atom, from ferromagnetic hcp Co (space group P6_3/mmc), fcc Al (space group Fm-3m), Si (space group Fd-3m) and O₂ molecules.", "Magnetism: antiferromagnetic, with no net moment. Spins are parallel out to 3.50 Å, and opposed in all of the Co–Co pairs at 5.34 Å and in all at 5.71 Å. The moments within atomic spheres, whose radii are about 0.4 of each atom's shortest bond and so grow with it, are Co ±2.53, O ±0.07 μB.", "This is the lowest state found from 22 collinear starts. On the structure relaxed from parallel spins, rougher runs with fewer k-points give the states these energies in meV per Co, by the share of Co–Co pairs that are opposed: this order (none at 3.50 Å, all at 5.34 Å and half at 6.38 Å), −5.6; parallel, 0; 1/4 at 3.50 Å, half at 5.34 Å and half at 6.38 Å, +0.1; 1/3 at 3.50 Å, 2/3 at 5.34 Å and half at 6.38 Å, +0.1. With the full k-points, and relaxed only where that promised a gain, this state lies 5.6 meV per Co below parallel spins. Relaxing this order promised next to no gain, so its structure is the one to which the parallel start relaxed. The list leaves out further states, from +0.5 up.", "Band gap (PBEsol): 0.85 eV, direct, at H."]}, "run_times": {"this_calculation": ["The learned potential PET-OMat, first guess at the structure, which DFT may not use (80 atoms): 12 s on 4 vCPUs (Intel Xeon).", "PBEsol single point, 25 runs (spin-polarised): from 10 s (80 atoms, 3×3×3 k-mesh) to 1.9 min (160 atoms, 16 k-points, light settings) on 16 vCPUs, summing to 16 min.", "PBEsol single point (80 atoms, 3×3×3 k-mesh, light settings): 24 s on 4 vCPUs (Intel Xeon).", "PBEsol relaxation (80 atoms, 3×3×3 k-mesh, spin-polarised, 6 steps): 24 s on 16 vCPUs (Intel Xeon).", "PBEsol single point with band energies, 2 runs (80 atoms, 4×4×4 k-mesh, spin-polarised): 27 s (bands at 2 k-points) and 79 s (bands at 19 k-points) on 16 vCPUs.", "Together these used 4.8 vCPU-hours."]}}